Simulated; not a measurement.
{"material": "Si₀.₈₁₂₅Ge₀.₁₈₇₅/Ge on Si₀.₈₁₂₅Ge₀.₁₈₇₅(001)", "family": "junctions of silicon, germanium and tin", "design": {"substrate": "Si0.8125Ge0.1875", "face": "001", "first": "Si0.8125Ge0.1875", "second": "Ge"}, "junction": "Si₀.₈₁₂₅Ge₀.₁₈₇₅/Ge on Si₀.₈₁₂₅Ge₀.₁₈₇₅(001)", "substrate": "Si0.8125Ge0.1875", "face": "001", "method": "VASP. Each layer is strained to the substrate's lattice and relaxed in r²SCAN+rVV10. Its band edges are HSE06's, plus the shift that spin–orbit coupling gives the valence edge in r²SCAN. A superlattice of the two, relaxed in r²SCAN, lines them up. An alloy's conduction edge is the centre of its lowest unfolded valley. Its valence edge comes from the centre of its cell's three top levels, split again by the standard three-band formula, with its parents' calculated splitting under this strain and the cell's own strength of spin–orbit coupling.", "check_against_measurements": {"summary": "Against 19 measured junctions on (001), the barrier for holes missed by 0.10 eV on average, which passed narrowly. Most were measured by only one laboratory each, 17 have pure silicon as one side, and only three differ in tin, by up to 10%. The four barriers for electrons all join silicon to alloys with at most 35% germanium, so those in germanium-rich or tin alloys are unchecked, as are junctions of germanium with its tin alloys, the (110) face and the gaps.", "properties": {"barrier for holes": {"bar": "met", "least_change_taken_as_resolved": "0.2 eV"}, "barrier for electrons": {"bar": "missed, with only four measured junctions against the six needed, though those were 0.05 eV off on average", "least_change_taken_as_resolved": "0.2 eV"}}}, "limits": "The atoms are at rest and the interfaces abrupt. Each layer is taken as coherent and uniform, whether or not it could be grown so. This method's gaps are mostly too small, by up to about 0.3 eV in cubic III–V compounds, 0.5 in cubic II–VI ones and 0.9 in ZnO, so it can close a narrow gap that is really open. Against the centre of the top levels in cells of 256 atoms, in r²SCAN without spin–orbit coupling, an alloy's valence edge was mostly within 0.04 eV, but up to 0.12 too low in alloys of very unlike anions, whose highest, partly localised level lay up to 0.18 above it. The small cell also mixes the valleys, so the conduction edge can lie 0.3 eV above the cell's lowest level, and is then uncertain by about 0.1.", "definition": "A barrier is the step in energy that a carrier meets in passing from the first layer into the second, as the mean of the superlattice's two interfaces. For electrons it is the second layer's conduction edge less the first's, and for holes the first layer's valence edge less the second's.", "barriers_eV": {"HSE06": {"electrons": 0.365, "holes": -0.788}, "HSE06 with spin–orbit coupling": {"electrons": 0.365, "holes": -0.852}}, "alignment_as_calculated": "of type II, with electrons in the first layer and holes in the second, whose edges lie 0.19 eV apart (within the method's error of touching)", "first_layer": {"material": "Si0.8125Ge0.1875", "cell": "one special quasirandom structure of 32 atoms", "unstrained_a_by_Vegards_law_A": 5.473, "mean_strain_in_plane_percent": 0.0, "strain_along_growth_axis_percent": -0.16, "mean_tensile_stress_in_plane_GPa": 0.2, "mean_bond_lengths_A": {"Ge–Ge": 2.431, "Si–Ge": 2.388, "Si–Si": 2.356}, "band_gap_eV": {"HSE06": 1.073, "HSE06 with spin–orbit coupling": 1.04}, "HSE06_valleys_above_conduction_edge_eV": {"Δ": [0.03, 0.03, 0.0], "X": [0.12, 0.12, 0.11], "L": [0.87, 0.86, 0.86, 0.87], "Γ": [2.11]}, "splitting_of_top_two_valence_bands_from_its_parents_under_this_strain_eV": 0.0, "small_cells_own_highest_level_above_the_valence_edge_eV": 0.003, "structure_before_relaxing": {"cell_A": [[7.74, 0.0, 0.0], [0.0, 7.74, 0.0], [0.0, 0.0, 10.946]], "symbols": ["Si", "Si", "Si", "Si", "Si", "Si", "Ge", "Si", "Si", "Ge", "Si", "Si", "Si", "Si", "Si", "Si", "Si", "Ge", "Ge", "Si", "Si", "Si", "Si", "Ge", "Si", "Si", "Si", "Si", "Si", "Si", "Si", "Ge"], "positions_A": [[0.0, 0.0, 0.684], [1.935, 0.0, 2.052], [1.935, 1.935, 3.421], [0.0, 1.935, 4.789], [0.0, 0.0, 6.157], [1.935, 0.0, 7.525], [1.935, 1.935, 8.894], [0.0, 1.935, 10.262], [0.0, 3.87, 0.684], [1.935, 3.87, 2.052], [1.935, 5.805, 3.421], [0.0, 5.805, 4.789], [0.0, 3.87, 6.157], [1.935, 3.87, 7.525], [1.935, 5.805, 8.894], [0.0, 5.805, 10.262], [3.87, 0.0, 0.684], [5.805, 0.0, 2.052], [5.805, 1.935, 3.421], [3.87, 1.935, 4.789], [3.87, 0.0, 6.157], [5.805, 0.0, 7.525], [5.805, 1.935, 8.894], [3.87, 1.935, 10.262], [3.87, 3.87, 0.684], [5.805, 3.87, 2.052], [5.805, 5.805, 3.421], [3.87, 5.805, 4.789], [3.87, 3.87, 6.157], [5.805, 3.87, 7.525], [5.805, 5.805, 8.894], [3.87, 5.805, 10.262]]}, "structure_after_relaxing": {"cell_A": [[7.74, 0.0, 0.0], [0.0, 7.74, 0.0], [0.0, 0.0, 10.929]], "symbols": ["Si", "Si", "Si", "Si", "Si", "Si", "Ge", "Si", "Si", "Ge", "Si", "Si", "Si", "Si", "Si", "Si", "Si", "Ge", "Ge", "Si", "Si", "Si", "Si", "Ge", "Si", "Si", "Si", "Si", "Si", "Si", "Si", "Ge"], "positions_A": [[0.023, -0.006, 0.663], [1.927, -0.001, 2.06], [1.932, 1.911, 3.44], [0.024, 1.934, 4.81], [-0.003, -0.007, 6.142], [1.928, -0.028, 7.489], [1.91, 1.939, 8.855], [-0.024, 1.935, 10.255], [-0.023, 3.877, 0.663], [1.928, 3.87, 2.06], [1.932, 5.828, 3.438], [-0.003, 5.805, 4.785], [0.005, 3.876, 6.142], [1.928, 3.898, 7.489], [1.91, 5.801, 8.855], [0.003, 5.806, 10.229], [3.846, -0.007, 0.703], [5.811, -0.029, 2.043], [5.808, 1.96, 3.44], [3.846, 1.934, 4.812], [3.874, -0.008, 6.153], [5.813, -0.0, 7.505], [5.83, 1.931, 8.857], [3.896, 1.935, 10.258], [3.893, 3.879, 0.703], [5.812, 3.898, 2.044], [5.809, 5.782, 3.439], [3.873, 5.805, 4.786], [3.866, 3.876, 6.153], [5.813, 3.87, 7.504], [5.829, 5.809, 8.855], [3.866, 5.806, 10.229]]}}, "second_layer": {"material": "Ge", "cell": "four atoms", "unstrained_a_by_Vegards_law_A": 5.65, "mean_strain_in_plane_percent": -3.13, "strain_along_growth_axis_percent": 2.32, "mean_tensile_stress_in_plane_GPa": -5.1, "mean_bond_lengths_A": {"Ge–Ge": 2.415}, "band_gap_eV": {"HSE06": 0.651, "HSE06 with spin–orbit coupling": 0.553}, "HSE06_valleys_above_conduction_edge_eV": {"Δ": [0.0, 0.0, 0.55], "L": [0.07, 0.07, 0.07, 0.07], "X": [0.22, 0.22, 0.71], "Γ": [0.48]}, "r2SCAN_splitting_of_top_two_valence_bands_eV": 0.152, "structure_before_relaxing": {"cell_A": [[3.87, 0.0, 0.0], [0.0, 3.87, 0.0], [0.0, 0.0, 5.822]], "symbols": ["Ge", "Ge", "Ge", "Ge"], "positions_A": [[0.0, 0.0, 0.728], [1.935, 0.0, 2.183], [1.935, 1.935, 3.638], [0.0, 1.935, 5.094]]}, "structure_after_relaxing": {"cell_A": [[3.87, 0.0, 0.0], [0.0, 3.87, 0.0], [0.0, 0.0, 5.781]], "symbols": ["Ge", "Ge", "Ge", "Ge"], "positions_A": [[0.0, -0.0, 0.723], [1.935, 0.0, 2.168], [1.935, 1.935, 3.613], [-0.0, 1.935, 5.058]]}}, "superlattice_before_relaxing": {"cell_A": [[7.74, 0.0, 0.0], [0.0, 7.74, 0.0], [0.0, 0.0, 33.736]], "symbols": ["Si", "Si", "Si", "Si", "Si", "Si", "Ge", "Si", "Si", "Ge", "Si", "Si", "Si", "Si", "Si", "Si", "Si", "Ge", "Ge", "Si", "Si", "Si", "Si", "Ge", "Si", "Si", "Si", "Si", "Si", "Si", "Si", "Ge", "Si", "Si", "Si", "Si", "Si", "Ge", "Si", "Si", "Si", "Ge", "Ge", "Si", "Si", "Si", "Si", "Si", "Ge", "Ge", "Ge", "Ge", "Ge", "Ge", "Ge", "Ge", "Ge", "Ge", "Ge", "Ge", "Ge", "Ge", "Ge", "Ge", "Ge", "Ge", "Ge", "Ge", "Ge", "Ge", "Ge", "Ge", "Ge", "Ge", "Ge", "Ge", "Ge", "Ge", "Ge", "Ge", "Ge", "Ge", "Ge", "Ge", "Ge", "Ge", "Ge", "Ge", "Ge", "Ge", "Ge", "Ge", "Ge", "Ge", "Ge", "Ge"], "positions_A": [[0.023, 7.734, 0.663], [1.927, 7.739, 2.06], [1.932, 1.911, 3.44], [0.024, 1.934, 4.81], [7.737, 7.733, 6.142], [1.928, 7.712, 7.489], [1.91, 1.939, 8.855], [7.716, 1.935, 10.255], [7.717, 3.877, 0.663], [1.928, 3.87, 2.06], [1.932, 5.828, 3.438], [7.737, 5.805, 4.785], [0.005, 3.876, 6.142], [1.928, 3.898, 7.489], [1.91, 5.801, 8.855], [0.003, 5.806, 10.229], [3.846, 7.733, 0.703], [5.811, 7.711, 2.043], [5.808, 1.96, 3.44], [3.846, 1.934, 4.812], [3.874, 7.732, 6.153], [5.813, 7.74, 7.505], [5.83, 1.931, 8.857], [3.896, 1.935, 10.258], [3.893, 3.879, 0.703], [5.812, 3.898, 2.044], [5.809, 5.782, 3.439], [3.873, 5.805, 4.786], [3.866, 3.876, 6.153], [5.813, 3.87, 7.504], [5.829, 5.809, 8.855], [3.866, 5.806, 10.229], [0.023, 7.734, 11.591], [1.927, 7.739, 12.988], [1.932, 1.911, 14.368], [0.024, 1.934, 15.738], [7.717, 3.877, 11.592], [1.928, 3.87, 12.989], [1.932, 5.828, 14.367], [7.737, 5.805, 15.713], [3.846, 7.733, 11.631], [5.811, 7.711, 12.972], [5.808, 1.96, 14.369], [3.846, 1.934, 15.74], [3.893, 3.879, 11.631], [5.812, 3.898, 12.973], [5.809, 5.782, 14.367], [3.873, 5.805, 15.714], [0.0, 0.0, 17.116], [1.935, 0.0, 18.561], [1.935, 1.935, 20.006], [0.0, 1.935, 21.451], [0.0, 0.0, 22.897], [1.935, 0.0, 24.342], [1.935, 1.935, 25.787], [0.0, 1.935, 27.232], [0.0, 0.0, 28.678], [1.935, 0.0, 30.123], [1.935, 1.935, 31.568], [0.0, 1.935, 33.014], [0.0, 3.87, 17.116], [1.935, 3.87, 18.561], [1.935, 5.805, 20.006], [0.0, 5.805, 21.451], [0.0, 3.87, 22.897], [1.935, 3.87, 24.342], [1.935, 5.805, 25.787], [0.0, 5.805, 27.232], [0.0, 3.87, 28.678], [1.935, 3.87, 30.123], [1.935, 5.805, 31.568], [0.0, 5.805, 33.014], [3.87, 0.0, 17.116], [5.805, 0.0, 18.561], [5.805, 1.935, 20.006], [3.87, 1.935, 21.451], [3.87, 0.0, 22.897], [5.805, 0.0, 24.342], [5.805, 1.935, 25.787], [3.87, 1.935, 27.232], [3.87, 0.0, 28.678], [5.805, 0.0, 30.123], [5.805, 1.935, 31.568], [3.87, 1.935, 33.014], [3.87, 3.87, 17.116], [5.805, 3.87, 18.561], [5.805, 5.805, 20.006], [3.87, 5.805, 21.451], [3.87, 3.87, 22.897], [5.805, 3.87, 24.342], [5.805, 5.805, 25.787], [3.87, 5.805, 27.232], [3.87, 3.87, 28.678], [5.805, 3.87, 30.123], [5.805, 5.805, 31.568], [3.87, 5.805, 33.014]]}, "superlattice_after_relaxing": {"cell_A": [[7.74, 0.0, 0.0], [0.0, 7.74, 0.0], [0.0, 0.0, 33.736]], "symbols": ["Si", "Si", "Si", "Si", "Si", "Si", "Ge", "Si", "Si", "Ge", "Si", "Si", "Si", "Si", "Si", "Si", "Si", "Ge", "Ge", "Si", "Si", "Si", "Si", "Ge", "Si", "Si", "Si", "Si", "Si", "Si", "Si", "Ge", "Si", "Si", "Si", "Si", "Si", "Ge", "Si", "Si", "Si", "Ge", "Ge", "Si", "Si", "Si", "Si", "Si", "Ge", "Ge", "Ge", "Ge", "Ge", "Ge", "Ge", "Ge", "Ge", "Ge", "Ge", "Ge", "Ge", "Ge", "Ge", "Ge", "Ge", "Ge", "Ge", "Ge", "Ge", "Ge", "Ge", "Ge", "Ge", "Ge", "Ge", "Ge", "Ge", "Ge", "Ge", "Ge", "Ge", "Ge", "Ge", "Ge", "Ge", "Ge", "Ge", "Ge", "Ge", "Ge", "Ge", "Ge", "Ge", "Ge", "Ge", "Ge"], "positions_A": [[0.029, 7.738, 0.687], [1.936, 7.74, 2.066], [1.937, 1.911, 3.445], [0.025, 1.934, 4.808], [7.736, 7.732, 6.138], [1.928, 7.712, 7.485], [1.909, 1.939, 8.85], [7.715, 1.935, 10.25], [7.722, 3.874, 0.687], [1.937, 3.87, 2.066], [1.936, 5.828, 3.443], [7.736, 5.805, 4.779], [0.003, 3.877, 6.138], [1.928, 3.899, 7.484], [1.91, 5.802, 8.849], [0.003, 5.805, 10.223], [3.84, 7.737, 0.687], [5.803, 7.716, 2.039], [5.804, 1.96, 3.444], [3.846, 1.934, 4.818], [3.875, 7.732, 6.154], [5.814, 7.739, 7.502], [5.83, 1.931, 8.852], [3.897, 1.935, 10.254], [3.889, 3.875, 0.687], [5.804, 3.893, 2.04], [5.804, 5.781, 3.433], [3.875, 5.805, 4.788], [3.868, 3.877, 6.153], [5.814, 3.87, 7.501], [5.83, 5.808, 8.85], [3.866, 5.805, 10.224], [0.023, 7.733, 11.584], [1.925, 7.739, 12.981], [1.929, 1.911, 14.358], [0.025, 1.934, 15.727], [7.716, 3.878, 11.584], [1.926, 3.87, 12.981], [1.929, 5.828, 14.358], [7.743, 5.804, 15.708], [3.846, 7.732, 11.628], [5.813, 7.708, 12.967], [5.81, 1.96, 14.36], [3.844, 1.934, 15.716], [3.894, 3.88, 11.628], [5.814, 3.9, 12.968], [5.811, 5.781, 14.369], [3.867, 5.804, 15.697], [-0.0, -0.004, 17.106], [1.936, -0.006, 18.557], [1.936, 1.933, 20.001], [-0.0, 1.935, 21.447], [-0.001, 0.0, 22.896], [1.935, 0.0, 24.343], [1.935, 1.935, 25.791], [-0.001, 1.935, 27.238], [0.001, 0.001, 28.686], [1.935, 0.002, 30.137], [1.936, 1.941, 31.584], [0.001, 1.936, 33.038], [0.011, 3.873, 17.106], [1.936, 3.875, 18.565], [1.936, 5.806, 20.009], [-0.002, 5.805, 21.45], [-0.001, 3.869, 22.896], [1.935, 3.87, 24.343], [1.935, 5.805, 25.791], [-0.0, 5.805, 27.239], [-0.002, 3.87, 28.686], [1.935, 3.869, 30.129], [1.936, 5.8, 31.574], [0.006, 5.806, 33.03], [3.87, -0.005, 17.1], [5.803, -0.0, 18.555], [5.804, 1.936, 19.999], [3.87, 1.935, 21.449], [3.871, 0.0, 22.897], [5.805, 0.0, 24.344], [5.805, 1.935, 25.791], [3.87, 1.935, 27.238], [3.869, 0.001, 28.686], [5.805, 0.001, 30.132], [5.804, 1.93, 31.585], [3.869, 1.936, 33.038], [3.859, 3.873, 17.1], [5.803, 3.87, 18.547], [5.804, 5.803, 19.999], [3.872, 5.805, 21.451], [3.87, 3.869, 22.897], [5.805, 3.87, 24.344], [5.805, 5.805, 25.791], [3.87, 5.805, 27.239], [3.872, 3.87, 28.686], [5.805, 3.87, 30.14], [5.804, 5.811, 31.584], [3.864, 5.806, 33.03]]}, "run_times": ["r²SCAN+rVV10 relaxation of a strained layer in VASP, 2 runs (4 to 32 atoms): 167 to 981 s each on 16 vCPUs (AMD EPYC, Intel Xeon).", "r²SCAN and HSE06 levels of a strained layer in VASP, 2 runs (4 to 32 atoms): 332 to 750 s each on 16 vCPUs (AMD EPYC, Intel Xeon).", "r²SCAN levels of a strained layer, without and with spin–orbit coupling, in VASP, 2 runs (4 to 32 atoms): 66 to 452 s each on 16 vCPUs (AMD EPYC).", "r²SCAN relaxation of the superlattice in VASP (96 atoms): 650 s on 60 vCPUs (AMD EPYC)."]}